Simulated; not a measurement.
{"formula": "Nb3Mn8Fe", "space_group": "P3m1", "property": "altermagnetism and spin splitting", "method": {"name": "r²SCAN", "program": "dft", "known_error": "Its classing of a given order agreed with a second analysis for all 137 antiferromagnets in our tests, so it is as sure as the calculated order and structure."}, "notes": ["The remaining notes are on the crystal's structure and ground state.", "r²SCAN puts the magnetic metals Cr, Fe and Co too low in energy beside many of their compounds, so one that has been made can seem unstable, most of all where that element is among its competing phases.", "r²SCAN can give a metal moments that are too large, or that the real one lacks, and can choose the wrong order."], "caution": "The crystal's structure or ground state is in some doubt; see the notes after the results.", "values": {"is_altermagnet": false, "largest_spin_moment_within_a_sphere_μB": 3.12}, "structure": {"cell": {"a": 4.945, "c": 7.959}, "sites": [["Nb", "1a", 0, 0, 0], ["Nb", "1a", 0, 0, 0.3751], ["Nb", "1b", "1/3", "2/3", 0.5177], ["Mn", "1c", "2/3", "1/3", 0.4291], ["Mn", "1c", "2/3", "1/3", 0.9355], ["Mn", "3d", 0.4937, 0.5063, 0.183], ["Mn", "3d", 0.8372, 0.1628, 0.6892], ["Fe", "1b", "1/3", "2/3", 0.8727]], "relaxed_in": "r²SCAN", "starting_structure": "a calculated one from the Alexandria database"}, "ground_state": {"method": "r²SCAN", "program": "dft", "energy_above_hull_meV_per_atom": 78, "magnetic_order": "antiferromagnetic"}, "notes_on_the_results": {"notes": ["In the calculated order, spins are opposed in 2/3 of the Mn3–Mn3 pairs at 2.38 Å and in 2/3 of the Mn4–Mn4 pairs at 2.42 Å. An element's sites are numbered as they come in the structure. The real crystal's pattern can be another.", "It isn't an altermagnet, since a translation takes one spin's atoms to the other's, which makes the two spins' bands the same at every k-point. None of the orders that were searched is one.", "The remaining notes are on the crystal's structure and ground state.", "In its magnetic order, a distortion strains the crystal by up to 1.2% and shifts atoms by up to 0.09 Å, which is averaged out in the structure that is given."]}}